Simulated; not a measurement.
{"formula": "C2H3ON5", "space_group": "P2_1/m", "property": "band gap", "method": {"name": "HSE06, without phonons or spin–orbit coupling, but for the values that name the coupling", "program": "dft", "known_error": "In our tests on crystals of molecules or rare-gas atoms, HSE06's gap was 2 to 4.6 eV narrower than our G₀W₀'s and 3.8 narrower than one measured band gap, though 0.3 above one edge of absorption."}, "notes": ["HSE06's band edges were sought on its k-mesh, at points where the ground state's bands lie at or near their edges, and where its own levels pointed to a narrower gap. So a place that symmetry doesn't fix is usually taken from those bands, and is only rough.", "Coordinates of k are in the reciprocal axes of the conventional cell."], "values": {"band_gap_eV": 5.22, "gap_type": "indirect, but nearly direct", "valence_top_at": "zone-boundary point k = (0, 0.5, 0)", "conduction_bottom_at": "zone-boundary point k = (0, 0, 0.5)", "least_direct_gap_eV": 5.25, "least_direct_gap_at": "near k = (0, 0.3, 0.5)", "band_gap_with_spin_orbit_eV": 5.22}, "structure": {"cell": {"a": 4.953, "b": 5.886, "c": 7.16, "beta": 100.1}, "sites": [["C", "2e", 0.1524, 0.25, 0.0011], ["C", "2e", 0.1504, 0.25, 0.7935], ["H", "2e", 0.3906, 0.25, 0.2576], ["H", "2e", 0.5753, 0.25, 0.0687], ["H", "2e", 0.7125, 0.25, 0.6998], ["O", "2e", 0.9284, 0.25, 0.0543], ["N", "2e", 0.2281, 0.25, 0.51], ["N", "2e", 0.351, 0.25, 0.6935], ["N", "2e", 0.393, 0.25, 0.1157], ["N", "2e", 0.913, 0.25, 0.6719], ["N", "2e", 0.9634, 0.25, 0.4959]], "relaxed_in": "r²SCAN+rVV10", "starting_structure": "a calculated one from the Materials Cloud three-dimensional crystals database, as copied in the data set Massive Atomic Diversity"}, "ground_state": {"method": "r²SCAN+rVV10", "program": "dft", "energy_above_hull_meV_per_atom": 226, "band_gap_eV": 3.99, "magnetic_order": "none"}, "notes_on_the_results": {"notes": ["Spin–orbit coupling doesn't change the gap in r²SCAN on this structure, and so is taken not to change HSE06's."]}, "run_times": {"this_property": ["HSE06 single point with band energies (22 atoms, 30 k-points, bands at 9 k-points): 13 s on 16 vCPUs (Intel Xeon).", "r²SCAN single point (22 atoms, 40 k-points): 10 s on 4 vCPUs (Intel Xeon).", "r²SCAN single point (22 atoms, 192 k-points): 8 s on 16 vCPUs (AMD EPYC).", "r²SCAN single point with band energies, 2 runs (22 atoms, 40 k-points): 7 s (bands at 121 k-points) and 10 s (bands at 54 k-points) on 16 vCPUs (Intel Xeon).", "r²SCAN+SOC single point with band energies (22 atoms, 40 k-points, with a search for the band edges over many further k-points): 10 s on 16 vCPUs (AMD EPYC).", "Together these used 13 vCPU-minutes.", "Of these, the runs added for a study of the band edges with spin–orbit coupling (methods run: r²SCAN, r²SCAN+SOC) used 10 vCPU-minutes.", "A calculation may also rest on runs that weren't added for it."]}}